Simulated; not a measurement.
{"formula": "FeW3(PO4)6", "space_group": "P1", "property": "refractive index and optical absorption", "method": {"name": "r²SCAN+U by independent particles, moved to HSE06's gap, without excitons, local fields, phonons or spin–orbit coupling", "program": "dft", "known_error": "We have no test on magnets, and in our tests on 54 other crystals with direct gaps over 1.2 eV, it missed the refractive index measured below the gap by 3% on average."}, "notes": ["Those differ slightly, which adds to the error of any difference between the runs, and can by itself fail a check.", "In a magnet one shift for all transitions is crude, and those within an ion's own shell, which colour many such crystals, are missing. If p, d or f levels of W form a band edge, spin–orbit coupling mixes them, which can brighten a weak or forbidden transition, though not one that parity forbids, and can shrink the spread between polarisations.", "Spin–orbit coupling, which is left out, may change the gap and this spectrum.", "The onsets share the error of HSE06's gap. In our tests on 44 magnetic insulators of 3d metals, HSE06 missed the measured gap, mostly an edge of absorption, by 0.7 eV on average, and was usually too wide.", "Coordinates of k are in the reciprocal axes of the conventional cell.", "The remaining notes are on the crystal's structure and ground state.", "The gap in r²SCAN+U may be too narrow, but a U on Mo or W can also open a gap in a crystal that is really a metal.", "The magnetic orders were compared without spin–orbit coupling, which is strong on W, and can change which is lowest.", "r²SCAN+U can choose the wrong magnetic order, or give one to a crystal that really has none.", "With a U, an order of the d orbitals can distort a crystal far more than it really does."], "caution": "Some of these results are doubtful; see the notes after them.", "structure": {"cell": {"a": 8.557, "b": 8.57, "c": 8.818, "alpha": 118.71, "beta": 90.03, "gamma": 119.8}, "sites": [["Fe", "1a", 0, 0, 0], ["W", "1a", 0.2133, 0.4262, 0.6469], ["W", "1a", 0.5029, 0.9986, 0.496], ["W", "1a", 0.7132, 0.4202, 0.1384], ["P", "1a", 0.1127, 0.4914, 0.3124], ["P", "1a", 0.3198, 0.2095, 0.8195], ["P", "1a", 0.3873, 0.2086, 0.3151], ["P", "1a", 0.6088, 0.9307, 0.8274], ["P", "1a", 0.8272, 0.9311, 0.3204], ["P", "1a", 0.8892, 0.4962, 0.8181], ["O", "1a", 0.0803, 0.5217, 0.794], ["O", "1a", 0.1156, 0.3176, 0.1526], ["O", "1a", 0.1399, 0.4982, 0.4872], ["O", "1a", 0.1609, 0.0497, 0.8445], ["O", "1a", 0.2143, 0.0482, 0.153], ["O", "1a", 0.2638, 0.7107, 0.3474], ["O", "1a", 0.291, 0.3699, 0.8145], ["O", "1a", 0.3492, 0.3348, 0.4909], ["O", "1a", 0.3578, 0.0952, 0.6437], ["O", "1a", 0.4499, 0.7147, 0.7941], ["O", "1a", 0.4515, 0.0852, 0.3506], ["O", "1a", 0.508, 0.3572, 0.9822], ["O", "1a", 0.5574, 0.3815, 0.3014], ["O", "1a", 0.5567, 0.9311, 0.6573], ["O", "1a", 0.6004, 0.104, 0.9928], ["O", "1a", 0.6331, 0.8876, 0.343], ["O", "1a", 0.7394, 0.2904, 0.6375], ["O", "1a", 0.7968, 0.9612, 0.8471], ["O", "1a", 0.821, 0.7325, 0.2809], ["O", "1a", 0.8538, 0.9688, 0.1702], ["O", "1a", 0.8623, 0.4552, 0.9699], ["O", "1a", 0.8918, 0.6854, 0.8523], ["O", "1a", 0.9181, 0.4651, 0.276], ["O", "1a", 0.9847, 0.1245, 0.5046]], "relaxed_in": "r²SCAN+U (U = 2.5 eV on Fe and 3 eV on W)", "starting_structure": "a calculated one from the Materials Project"}, "values": {"refractive_index_at_long_wavelengths": 1.9, "electronic_permittivity": 3.61, "refractive_index_at_589_nm": 1.85, "refractive_index_at_589_nm_by_polarisation": {"at 59° from a": 1.74, "at 26° from c": 1.82, "at 23° from b": 1.98}, "birefringence_at_long_wavelengths": 0.038, "birefringence_at_589_nm": 0.24, "abbe_number": null, "onset_of_direct_absorption_at_1_per_μm_eV": 1.6, "onset_above_band_gap_eV": 0.13, "onset_of_direct_absorption_at_10_per_μm_eV": 3.7, "direct_absorption_at_589_nm_per_μm": 4.4, "efficiency_of_an_ideal_solar_cell_0.5_μm_thick_by_direct_absorption_percent": 23.9}, "ground_state": {"method": "r²SCAN+U", "program": "dft", "energy_above_hull_meV_per_atom": 3, "magnetic_order": "ferrimagnetic"}, "notes_on_the_results": {"notes": ["Every transition is moved up by 0.02 eV, which makes the least direct gap 1.52 eV, as in HSE06. The band gap in HSE06 is 1.46 eV, and without phonons nothing is absorbed between the two.", "The transition across r²SCAN+U's least direct gap, at a point near k = (0.05, 0.26, 0), is weak: its Kane energy 2|p|²/m is 0.01 eV, as a mean over polarisations. The first transition at that point whose mean Kane energy is 1 eV or more lies 2.79 eV higher.", "Some polarisation reaches 1 per μm at 1.57 eV, and at 1.69 eV all of them do, a spread of 0.13 eV. The first polarisation lies at 46° from a and the last at 12° from b, 88° apart.", "Up to 9 eV, the mean ε₂, smoothed, has peaks of 1.1 at 1.9 eV and 2.9 at 4.6 eV.", "Light of 589 nm lies above the direct gap, so the index there is the real part of a complex one, which we haven't tested and which can change fast with the wavelength. The mean index doesn't rise from 656 nm to 486, where it is 2.05 and 1.85, so it has no Abbe number.", "Sunlight (AM1.5G) offers 30.3 mA/cm² above the band gap of 1.46 eV, of which a film 500 nm thick on a mirror, with no reflection at its front, absorbs 22.4 by direct transitions. With only the radiative loss of a perfect absorber with that gap, a film's efficiency would be 23.9%.", "HSE06 can hold up moments and open a false gap in a compound of a 4d or 5d metal that is really a metal, as many ruthenates and molybdates are.", "The remaining notes are on the crystal's structure and ground state.", "The crystal's relaxation began in space group R3 with 34 atoms in the primitive cell, and didn't keep that symmetry."]}, "run_times": {"this_property": ["HSE06 single point with band energies (34 atoms, 3×3×3 k-mesh, bands at 9 k-points, spin-polarised): 2.1 min on 32 vCPUs (AMD EPYC).", "PBEsol+U single point, 2 runs (34 atoms, 8 k-points, spin-polarised): 28 to 32 s each on 4 vCPUs (AMD EPYC).", "PBEsol+U search for the lowest filling of the orbitals (34 atoms, 8 k-points, spin-polarised, light settings): 3.1 min on 4 vCPUs (AMD EPYC).", "HSE06 single point with band energies (34 atoms, 3×3×3 k-mesh, bands at 9 k-points, spin-polarised): 13 min on 32 vCPUs (AMD EPYC).", "r²SCAN+U single point with independent-particle optics, 2 runs (34 atoms, 108 k-points, spin-polarised): 5.3 min (1 k-point for the optics, 64 empty bands) and 40 min (121 empty bands) on 16 vCPUs (AMD EPYC).", "Together these used 21 vCPU-hours."]}}